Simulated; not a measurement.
{"formula": "MnSiO3", "space_group": "P-1", "property": "magnetic ground state among collinear orders", "method": {"name": "r²SCAN+U (U = 1.7 eV on Mn)", "program": "dft", "known_error": "On oxides and halides with a U in our tests, it told rightly whether a magnet has a net moment or is an antiferromagnet in 158 of 184, missed measured ordered moments by 0.3 μB on average, and gave an order to 10 of 11 that really have none. Its competing phases and elements may have used one too. Put on one zero, their energies agreed within 0.13 meV per atom in nine of ten, but about one magnetic run in fifty ended in another state."}, "notes": ["The moments are spins alone, and a site's is that within a sphere whose radius is about 0.4 of its atom's shortest bond.", "A label such as Mn1 counts that element's sites, in the structure's order.", "In our tests on oxides of divalent Mn or Ni, the gap in r²SCAN with a U was mostly too narrow, by up to 1.8 eV."], "caution": "Some of these results are doubtful; see the notes after them.", "structure": {"cell": {"a": 6.73, "b": 7.613, "c": 16.004, "alpha": 91.96, "beta": 96.12, "gamma": 94.8}, "sites": [["Mn", "2i", 0.0429, 0.0678, 0.1047], ["Mn", "2i", 0.0675, 0.5341, 0.606], ["Mn", "2i", 0.1595, 0.6146, 0.8059], ["Mn", "2i", 0.1725, 0.145, 0.3129], ["Mn", "2i", 0.1958, 0.6888, 0.0174], ["Mn", "2i", 0.2631, 0.2395, 0.5081], ["Mn", "2i", 0.3759, 0.8518, 0.2066], ["Si", "2i", 0.1205, 0.2065, 0.7517], ["Si", "2i", 0.2201, 0.8368, 0.4704], ["Si", "2i", 0.2412, 0.2878, 0.9342], ["Si", "2i", 0.3193, 0.9186, 0.663], ["Si", "2i", 0.3234, 0.4541, 0.1899], ["Si", "2i", 0.4227, 0.5413, 0.3807], ["Si", "2i", 0.4924, 0.8201, 0.9119], ["O", "2i", 0.0332, 0.6939, 0.4807], ["O", "2i", 0.0591, 0.1687, 0.9705], ["O", "2i", 0.0692, 0.3985, 0.7234], ["O", "2i", 0.0697, 0.922, 0.2253], ["O", "2i", 0.1379, 0.3059, 0.1933], ["O", "2i", 0.155, 0.7685, 0.6899], ["O", "2i", 0.1681, 0.0188, 0.4286], ["O", "2i", 0.1773, 0.4854, 0.9287], ["O", "2i", 0.2355, 0.1141, 0.6788], ["O", "2i", 0.2497, 0.3871, 0.3947], ["O", "2i", 0.2556, 0.8453, 0.9072], ["O", "2i", 0.2769, 0.6197, 0.1342], ["O", "2i", 0.2837, 0.2207, 0.8386], ["O", "2i", 0.3414, 0.8988, 0.5626], ["O", "2i", 0.3515, 0.0165, 0.1019], ["O", "2i", 0.3547, 0.48, 0.5773], ["O", "2i", 0.3794, 0.738, 0.4178], ["O", "2i", 0.4182, 0.5567, 0.2786], ["O", "2i", 0.448, 0.2651, 0.9958], ["O", "2i", 0.4612, 0.0717, 0.2862], ["O", "2i", 0.4946, 0.6535, 0.8422]], "relaxed_in": "r²SCAN+U (U = 1.7 eV on Mn)", "starting_structure": "a measured one from the Crystallography Open Database"}, "values": {"magnetic_order": "ferrimagnetic", "kind_of_order_is_decided_in_this_method": false, "net_moment_μB_per_formula_unit": 0.0, "site_moments_μB": {"Mn1": 4.26, "Mn2": [4.22, -4.22], "Mn3": -4.19, "Mn4": [4.23, -4.23], "Mn5": -4.06, "Mn6": [4.17, -4.17], "Mn7": 4.17, "O3": [0.0, -0.05], "O4": [0.07, 0.03], "O8": -0.05, "O15": 0.05, "O20": [0.04, 0.0]}, "list_of_orders": [{"order": "spins opposed in all of the Mn2–Mn6 pairs at 3.16 Å, all of the Mn1–Mn5 pairs at 3.17 Å, none of the Mn1–Mn7 pairs at 3.23 Å, all of the Mn2–Mn3 pairs at 3.23 Å and none of the Mn5–Mn5 pairs at 3.74 Å", "energy_meV_per_magnetic_atom": -6.9}, {"order": "the ground state's order (spins opposed in all of the Mn2–Mn6 pairs at 3.16 Å, all of the Mn1–Mn5 pairs at 3.17 Å, none of the Mn1–Mn7 pairs at 3.23 Å, half of the Mn2–Mn3 pairs at 3.23 Å and none of the Mn5–Mn5 pairs at 3.74 Å)", "energy_meV_per_magnetic_atom": -6.4}, {"order": "spins opposed in none of the Mn2–Mn6 pairs at 3.16 Å, all of the Mn1–Mn5 pairs at 3.17 Å, none of the Mn1–Mn7 pairs at 3.23 Å, all of the Mn2–Mn3 pairs at 3.23 Å and all of the Mn5–Mn5 pairs at 3.74 Å", "energy_meV_per_magnetic_atom": -6.1}, {"order": "parallel spins", "energy_meV_per_magnetic_atom": 0}]}, "ground_state": {"method": "r²SCAN+U", "program": "dft", "energy_above_hull_meV_per_atom": 0}, "notes_on_the_results": {"notes": ["By their coarse meshes of k-points, the list's energies can be several meV off.", "The magnetic order is undecided, since the lowest states are too close to rank with confidence. One of them has a net moment of 0.7 μB per formula unit, and the values are for another. Spins are opposed in all of the Mn1–Mn5 pairs at 3.15 Å and in all of the Mn2–Mn6 pairs at 3.15 Å.", "No state is clearly lower than this one, of those found from 48 collinear starts. The list's distances and energies, per Mn, are from rougher runs with fewer k-points, on the structure relaxed from parallel spins. With the two compared states relaxed and with the full k-points, this state lies 6.9 meV per Mn below parallel spins. The list leaves out further states, from −6.0 up."]}}